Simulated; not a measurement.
{"formula": "Al2O3", "crystal": "Al2O3", "space_group": "R-3c", "property": "how much a point defect lowers the lattice thermal conductivity", "of": {"defect": "Cl on O's site", "site": "18e (0.3063, 0, 0.25)", "charge": 1, "unpaired_electrons": 0, "guest's_distance_from_that_site_in_r²SCAN_Å": 0.15, "masses_amu": {"Cl": 35.4, "O": 16.0}, "1e20_per_cm3_as_percent_of_the_atoms": 0.085}, "series": ["Defects on O's site in Al2O3, at a charge of +1, as scatterers of heat", "Cl on O's site in Al2O3, at each charge, as a scatterer of heat", "Cl on O's site in different crystals, at a charge of +1, as a scatterer of heat"], "method": {"programs": "VASP 6.6.1 for the forces, phono3py 4.13 for three-phonon scattering and the Boltzmann equation, FourPhonon 1.3 for four-phonon scattering, and our own scripts for the sum over the three lowest branches, isotope scattering (by Tamura's formula), relaxations, force constants and T-matrix", "steps": ["The defect's spin and starting structure were taken from a separate search of ours in VASP, among several structures.", "It was relaxed in r²SCAN in supercells of 80 and 160 sites, and from r²SCAN's structure in HSE06 and in PBEsol in 80, each at that method's own lattice constants, in a uniform background charge. Its distances and stretching constants are given for the large supercell in r²SCAN, and for the small one in the other two.", "In each of those, force constants were calculated for the guest and its first neighbours, and for any far-moved or spin-bearing atoms and their neighbours, by moves of ±0.02 Å, with symmetry used for equivalent atoms. In r²SCAN's small supercell that was done for the nearest 17 atoms, out to about the second neighbours, and every method takes the outer ones' part from there. In r²SCAN's large supercell it was also done for 4 atoms at the ends of the bonds beyond those that the strain weakens most, and every method takes their part from there. HSE06 and PBEsol take the change from the small supercell to the large one from r²SCAN. Further out, to about 8 Å, the change in the force constants comes from the defect's strain and the pure crystal's third-order constants.", "Each phonon's rate of scattering is the T-matrix's, which holds to all orders for one defect in an endless crystal (after Mingo and others, 2010). It's averaged over the defect's orientations, multiplied by the concentration, and added to the phonon's other rates. A rate that is given for a frequency is a weighted mean over the phonons within about 12% of it, each scaled to it as the fourth power (or within about 20% and as the square, for the pure crystal's). So near a sharp resonance it can be far from the rate at that very frequency. Mass and bonds interfere, so their separate parts don't add up to the whole. A resonance here is a frequency at which one scattering channel's phase shift rises through an odd multiple of π/2, where that channel scatters as strongly as it can. It may be sharp or very broad, and is counted only if the shift goes on by at least 0.1π before it falls back. The shifts are found with the crystal's spectrum smoothed over about 0.2% of its highest frequency, so a resonance that needs a sharper feature of that spectrum, such as a flat band's edge, isn't counted. In 200 tests on coarser grids of frequencies and wavevectors, 96% gave the same result within 3%. In the others the lowest resonance moved by up to 60%, or was found on only one grid.", "The pure crystal was relaxed in each method, at 0 K and with no thermal expansion. HSE06's was relaxed in r²SCAN with the hybrid's change in the forces and stress added, as found in a supercell of 80 atoms.", "Its harmonic force constants come from moving each atom by ±0.02 Å, in r²SCAN in a supercell of 160 atoms. HSE06's and PBEsol's are those, plus the method's own difference from r²SCAN in 80 atoms. Each supercell has one k-point, away from Γ, and a cutoff of 420 eV. The dipoles' long-range part has VASP's Born charges in PBEsol, and the electronic permittivity in r²SCAN from our DFT code. It's multiplied by 1.01 in HSE06 and 0.92 in PBEsol, as fitted to their distant force constants.", "Its third- and fourth-order constants were fitted to the forces in small, randomly shaken supercells, in r²SCAN and in PBEsol. HSE06 has no fit of its own. It takes r²SCAN's, with the third order multiplied by 0.99, the ratio of the two methods' cubic forces in one shaken supercell.", "The conductivity is the lattice's alone, with three-phonon, four-phonon and natural isotope scattering, and is a mean over directions unless one is named. Relaxation times were summed over a mesh of 2,535 wavevectors, except in the three lowest branches, which our own script summed over 6,000 distinct ones that crowd towards Γ. There the three- and four-phonon rates are interpolated, with the three-phonon ones near Γ calculated on meshes two and four times as fine. For longer waves than were calculated, both are taken to fall as the square of the frequency. What the full solution of the Boltzmann equation adds to the relaxation times' result was taken from a mesh of 441 wavevectors, and the tunnelling between branches was added."], "known_error": "This method missed our pass mark against measurements at 300 K. For 11 impurities that give few free carriers, r²SCAN's added thermal resistivity is typically off by a factor of 1.6, either way, where the mark was 1.5. The worst three are off by 2.5 to 3, and the conductivity itself typically by 22%. Of 21 pairs of their samples that differ clearly, 15 are in the right order. A twelfth impurity gave no result. No oxide is in that check. It's much worse for dopants that give free carriers. For five in Si, 3C-SiC and GaN, the measured added resistivity is typically four times r²SCAN's, and can be far more, probably because the carriers' own scattering is left out. So these values aren't those of a crystal with that many free carriers. The change in the force constants is cut off beyond the nearest atoms, in every method alike. Against r²SCAN's own forces for a frozen sound wave, on ten dopants, that put the bonds' part of the scattering off by about 10% in the middle of the acoustic band, and by a typical factor of 1.5 (2.7 at worst) at the lowest frequencies tested, either way. Against published calculations of 12 defects, r²SCAN's added resistivity is within 40% for nine. For three shallow dopants it's about two to four times smaller than theirs, which we haven't explained."}, "results": {"r²SCAN": {"mean_conductivity_at_300_K_without_free_carriers_W_per_m_K": {"pure": 38.8, "1e17 per cm³": 38.8, "1e18 per cm³": 38.8, "1e19 per cm³": 38.1, "1e20 per cm³": 33.5, "1e21 per cm³": 21.2}, "defects_per_cm3_that_lower_it_by": {"a tenth": 6.7e+19, "half": "over 1e21"}, "with_1e20_defects_per_cm3": {"fall_at_300_K_percent": 14, "added_thermal_resistivity_at_300_K_m_K_per_kW": 4.1, "conductivity_at_300_K_with_part_of_the_scattering_W_per_m_K": {"the change of mass alone": 37.3, "the change of the bonds alone": 34.5}, "other_conductivities_W_per_m_K": {"across c, at 300 K": {"pure": 38.9, "with_defects": 33.7}, "along c, at 300 K": {"pure": 38.7, "with_defects": 33.3}, "at 200 K": {"pure": 76.0, "with_defects": 59.9}, "at 400 K": {"pure": 26.5, "with_defects": 23.9}, "at 600 K": {"pure": 16.7, "with_defects": 15.7}, "with boundaries that limit free paths to 20 nm, at 300 K": {"pure": 13.3, "with_defects": 11.6}, "with boundaries that limit free paths to 100 nm, at 300 K": {"pure": 22.5, "with_defects": 18.9}, "with boundaries that limit free paths to 1000 nm, at 300 K": {"pure": 32.2, "with_defects": 27.2}}, "below_which_half_of_the_heat_is_carried_by_relaxation_times_at_300_K": {"frequency_THz": {"pure": 5.1}, "free_path_nm": {"pure": 53}}, "mean_scattering_rates_of_phonons_at_300_K_per_ns": {"2 THz": {"by_the_defects": 0.26, "by_their_mass_alone": 0.037, "by_their_bonds_alone": 0.22, "in_the_pure_crystal": 33}, "3 THz": {"by_the_defects": 1.5, "by_their_mass_alone": 0.21, "by_their_bonds_alone": 1.2, "in_the_pure_crystal": 75}, "4 THz": {"by_the_defects": 5.8, "by_their_mass_alone": 0.75, "by_their_bonds_alone": 4.3, "in_the_pure_crystal": 130}, "6 THz": {"by_the_defects": 110, "by_their_mass_alone": 6.4, "by_their_bonds_alone": 51, "in_the_pure_crystal": 260}, "8 THz": {"by_the_defects": 130, "by_their_mass_alone": 23, "by_their_bonds_alone": 110, "in_the_pure_crystal": 360}, "12 THz": {"by_the_defects": 140, "by_their_mass_alone": 30, "by_their_bonds_alone": 140, "in_the_pure_crystal": 350}}}, "lowest_resonance": {"frequency_THz": 6.1}, "the_guest's_neighbours": [{"to": "2 Al", "distance_Å": 2.12, "stretching_constant_eV_per_Å2": 11.1}, {"to": "2 Al", "distance_Å": 2.25, "stretching_constant_eV_per_Å2": 5.7}], "O's_neighbours_in_the_pure_crystal": [{"to": "2 Al", "distance_Å": 1.85, "stretching_constant_eV_per_Å2": 6.7}, {"to": "2 Al", "distance_Å": 1.97, "stretching_constant_eV_per_Å2": 1.5}], "principal_stiffnesses_against_moving_that_atom_alone_eV_per_Å2": {"Cl": [10.0, 22.1, 30.5], "O in the pure crystal": [12.8, 19.9, 25.5]}}, "HSE06": {"mean_conductivity_at_300_K_without_free_carriers_W_per_m_K": {"pure": 36.7, "1e17 per cm³": 36.7, "1e18 per cm³": 36.6, "1e19 per cm³": 36.0, "1e20 per cm³": 31.8, "1e21 per cm³": 20.2}, "defects_per_cm3_that_lower_it_by": {"a tenth": 6.9e+19, "half": "over 1e21"}, "with_1e20_defects_per_cm3": {"fall_at_300_K_percent": 13, "added_thermal_resistivity_at_300_K_m_K_per_kW": 4.2, "conductivity_at_300_K_with_part_of_the_scattering_W_per_m_K": {"the change of mass alone": 35.4, "the change of the bonds alone": 32.7}, "other_conductivities_W_per_m_K": {"across c, at 300 K": {"pure": 36.7, "with_defects": 31.9}, "along c, at 300 K": {"pure": 36.6, "with_defects": 31.6}, "at 200 K": {"pure": 71.3, "with_defects": 56.5}, "at 400 K": {"pure": 25.2, "with_defects": 22.8}, "at 600 K": {"pure": 15.9, "with_defects": 15.0}, "with boundaries that limit free paths to 20 nm, at 300 K": {"pure": 12.9, "with_defects": 11.2}, "with boundaries that limit free paths to 100 nm, at 300 K": {"pure": 21.5, "with_defects": 18.1}, "with boundaries that limit free paths to 1000 nm, at 300 K": {"pure": 30.5, "with_defects": 25.9}}, "below_which_half_of_the_heat_is_carried_by_relaxation_times_at_300_K": {"frequency_THz": {"pure": 5.1}, "free_path_nm": {"pure": 51}}, "mean_scattering_rates_of_phonons_at_300_K_per_ns": {"2 THz": {"by_the_defects": 0.29, "by_their_mass_alone": 0.039, "by_their_bonds_alone": 0.25, "in_the_pure_crystal": 35}, "3 THz": {"by_the_defects": 1.7, "by_their_mass_alone": 0.21, "by_their_bonds_alone": 1.4, "in_the_pure_crystal": 80}, "4 THz": {"by_the_defects": 6.6, "by_their_mass_alone": 0.77, "by_their_bonds_alone": 4.9, "in_the_pure_crystal": 140}, "6 THz": {"by_the_defects": 120, "by_their_mass_alone": 6.6, "by_their_bonds_alone": 60, "in_the_pure_crystal": 280}, "8 THz": {"by_the_defects": 130, "by_their_mass_alone": 22, "by_their_bonds_alone": 110, "in_the_pure_crystal": 380}, "12 THz": {"by_the_defects": 140, "by_their_mass_alone": 29, "by_their_bonds_alone": 140, "in_the_pure_crystal": 380}}}, "lowest_resonance": {"frequency_THz": 6.0}, "the_guest's_neighbours": [{"to": "2 Al", "distance_Å": 2.12, "stretching_constant_eV_per_Å2": 10.9}, {"to": "2 Al", "distance_Å": 2.25, "stretching_constant_eV_per_Å2": 5.7}], "O's_neighbours_in_the_pure_crystal": [{"to": "2 Al", "distance_Å": 1.85, "stretching_constant_eV_per_Å2": 6.4}, {"to": "2 Al", "distance_Å": 1.97, "stretching_constant_eV_per_Å2": 1.4}], "principal_stiffnesses_against_moving_that_atom_alone_eV_per_Å2": {"Cl": [9.8, 21.7, 29.9], "O in the pure crystal": [12.7, 19.8, 25.4]}}, "PBEsol": {"mean_conductivity_at_300_K_without_free_carriers_W_per_m_K": {"pure": 35.9, "1e17 per cm³": 35.9, "1e18 per cm³": 35.8, "1e19 per cm³": 35.3, "1e20 per cm³": 31.1, "1e21 per cm³": 19.7}, "defects_per_cm3_that_lower_it_by": {"a tenth": 6.8e+19, "half": "over 1e21"}, "with_1e20_defects_per_cm3": {"fall_at_300_K_percent": 13, "added_thermal_resistivity_at_300_K_m_K_per_kW": 4.3, "conductivity_at_300_K_with_part_of_the_scattering_W_per_m_K": {"the change of mass alone": 34.5, "the change of the bonds alone": 32.1}, "other_conductivities_W_per_m_K": {"across c, at 300 K": {"pure": 36.1, "with_defects": 31.3}, "along c, at 300 K": {"pure": 35.5, "with_defects": 30.5}, "at 200 K": {"pure": 69.5, "with_defects": 54.9}, "at 400 K": {"pure": 24.7, "with_defects": 22.3}, "at 600 K": {"pure": 15.6, "with_defects": 14.7}, "with boundaries that limit free paths to 20 nm, at 300 K": {"pure": 12.7, "with_defects": 11.1}, "with boundaries that limit free paths to 100 nm, at 300 K": {"pure": 21.2, "with_defects": 17.8}, "with boundaries that limit free paths to 1000 nm, at 300 K": {"pure": 29.9, "with_defects": 25.4}}, "below_which_half_of_the_heat_is_carried_by_relaxation_times_at_300_K": {"frequency_THz": {"pure": 5.0}, "free_path_nm": {"pure": 49}}, "mean_scattering_rates_of_phonons_at_300_K_per_ns": {"2 THz": {"by_the_defects": 0.29, "by_their_mass_alone": 0.043, "by_their_bonds_alone": 0.24, "in_the_pure_crystal": 36}, "3 THz": {"by_the_defects": 1.7, "by_their_mass_alone": 0.24, "by_their_bonds_alone": 1.4, "in_the_pure_crystal": 81}, "4 THz": {"by_the_defects": 7.3, "by_their_mass_alone": 0.88, "by_their_bonds_alone": 4.8, "in_the_pure_crystal": 140}, "6 THz": {"by_the_defects": 110, "by_their_mass_alone": 8.8, "by_their_bonds_alone": 63, "in_the_pure_crystal": 280}, "8 THz": {"by_the_defects": 130, "by_their_mass_alone": 25, "by_their_bonds_alone": 110, "in_the_pure_crystal": 360}, "12 THz": {"by_the_defects": 130, "by_their_mass_alone": 29, "by_their_bonds_alone": 130, "in_the_pure_crystal": 380}}}, "lowest_resonance": {"frequency_THz": 5.7}, "the_guest's_neighbours": [{"to": "2 Al", "distance_Å": 2.13, "stretching_constant_eV_per_Å2": 10.6}, {"to": "2 Al", "distance_Å": 2.26, "stretching_constant_eV_per_Å2": 5.6}], "O's_neighbours_in_the_pure_crystal": [{"to": "2 Al", "distance_Å": 1.86, "stretching_constant_eV_per_Å2": 6.4}, {"to": "2 Al", "distance_Å": 1.97, "stretching_constant_eV_per_Å2": 1.6}], "principal_stiffnesses_against_moving_that_atom_alone_eV_per_Å2": {"Cl": [8.9, 20.4, 28.4], "O in the pure crystal": [11.6, 18.5, 23.9]}}}, "agreement": "At 300 K, 1e20 of these defects per cm³ lower the mean conductivity by 14% in r²SCAN, 13% in HSE06 and 13% in PBEsol. So the methods agree closely on the added resistivity, whose largest value is 1.06 times the smallest. Beside that of the O that it replaces, the guest's mean stiffness is 8% higher in r²SCAN, 6% higher in HSE06 and 7% higher in PBEsol. In every method the change of the bonds alone scatters more than that of mass. The lowest resonance is at 6.1 THz in r²SCAN, 6.0 THz in HSE06 and 5.7 THz in PBEsol.", "structure": {"host": {"cell_in_Å": {"r²SCAN": {"a": 4.754, "c": 12.98}, "HSE06": {"a": 4.751, "c": 12.973}, "PBEsol": {"a": 4.773, "c": 13.008}}, "sites_in_r²SCAN": [["Al", "12c", 0.0, 0.0, 0.1482], ["O", "18e", 0.3063, 0.0, 0.25]], "starting_structure": "a measured one from the Crystallography Open Database"}, "the_guest's_place_in_r²SCAN_as_fractions_of_the_cell": [0.338, 0.0, 0.25], "nearby_atoms_in_r²SCAN_in_Å_from_the_guest_with_x_along_a_and_y_in_the_plane_of_a_and_b": [["Cl", 0.0, 0.0, 0.0], ["Al", 0.95, 1.61, -1.01], ["Al", 0.95, -1.61, 1.01], ["Al", -1.72, 0.04, -1.45], ["Al", -1.72, -0.04, 1.45], ["O", -2.34, 1.25, -0.02], ["O", -2.34, -1.25, 0.02], ["O", -0.67, 1.4, -2.2], ["O", 1.54, 0.17, -2.2], ["O", -0.67, -1.4, 2.2], ["O", 1.54, -0.17, 2.2], ["O", -0.89, -1.45, -2.17], ["O", -0.89, 1.45, 2.17], ["O", 2.47, -1.29, 0.03], ["O", 2.47, 1.29, -0.03], ["O", 0.06, 2.88, -0.03], ["O", 0.06, -2.88, 0.03]]}, "notes": {"on all the methods": ["These values are for this defect alone, spread at random, with no clusters or precipitates. The higher concentrations may be far more than the crystal can dissolve.", "A charged defect comes with free carriers or with other defects that balance its charge, and their own scattering is left out, as is any heat that carriers conduct. For a shallow dopant, the free carriers can scatter more than the dopant does.", "The charge's pull on the ions is included only within the supercell. In 16 tests in r²SCAN, carrying it on to 11 Å by Coulomb's law typically raised the added resistivity by about 10% (from −4 to +21%), so it's probably a little low here, unless other charges screen that pull. The rates at the lowest frequencies typically rose by half, and at most nearly threefold, while some others fell. In 56 more tests it moved the lowest resonance by over 10% in about a tenth, and at most by a factor of two.", "Spin–orbit coupling is left out.", "In r²SCAN, the added resistivity at 1e20 per cm³ changes by 0.3% without the finest mesh of wavevectors, by relaxation times, and by 0.14% if the second neighbours' own force constants come from the strain alone.", "One of the pure crystal's shear moduli can be found from its long waves in two ways, which elasticity requires to agree. As speeds of sound, they differ by 7% in r²SCAN, probably from errors in the supercell's most distant force constants. ", "The pure crystal's own force constants and scattering rates were calculated once beforehand, in 304 core-hours, which the runs below leave out.", "VASP prints its BRMIX warning once in a charged cell's first, rough run, since that starts from neutral atoms' density. That one is harmless."]}, "run_times": ["r²SCAN relaxation in VASP, 2 runs (80 to 160 atoms): 386 to 695 s each on 16 vCPUs (AMD EPYC, Intel Xeon).", "r²SCAN force constants in VASP, 4 runs (80 to 160 atoms): 819 to 2,573 s each on 16 vCPUs (AMD EPYC).", "the change in the force constants, and the supercell's stability, 5 runs: 2 s each on 4 vCPUs (AMD EPYC, Intel Xeon).", "the T-matrix, and the Boltzmann equation in phono3py, 3 runs: 183 to 249 s each on 16 vCPUs (AMD EPYC, Intel Xeon).", "the scattering's phase shifts, for any resonances, 3 runs: 47 to 112 s each on 16 vCPUs (AMD EPYC, Intel Xeon).", "HSE06 relaxation in VASP (80 atoms): 441 s on 16 vCPUs (AMD EPYC).", "HSE06 force constants in VASP (80 atoms): 3,426 s on 16 vCPUs (AMD EPYC).", "PBEsol relaxation in VASP (80 atoms): 94 s on 16 vCPUs (AMD EPYC).", "PBEsol force constants in VASP (80 atoms): 421 s on 16 vCPUs (AMD EPYC)."]}